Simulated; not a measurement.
{"formula": "Ti5CrFe4", "space_group": "P4/mmm", "property": "magnetic ground state among collinear orders", "method": {"name": "r²SCAN", "program": "dft", "known_error": "On metals of V to Ni other than oxides and halides in our tests, it told rightly whether a magnet has a net moment or is an antiferromagnet in 82 of 96, made strong magnets' net moments 14% too large on average, and gave moments to 13 of 22 that have no magnetic order. Its competing phases and elements may have used any of our builds. Put on one zero, their energies agreed within 0.13 meV per atom in nine of ten, but about one magnetic run in fifty ended in another state."}, "notes": ["The moments are spins alone, and a site's is that within a sphere whose radius is about 0.4 of its atom's shortest bond.", "A label such as Ti2 counts that element's sites, in the structure's order.", "Moments that are too large can reverse the polarisation's sign, as they do in iron.", "r²SCAN puts the magnetic metals Cr, Fe and Co too low in energy beside many of their compounds, so one that has been made can seem unstable, most of all where that element is among its competing phases.", "In our tests r²SCAN made most magnetic metals' net moments too large, a few by over half. A weak moment can be several times too large, and even a large one may not be real."], "caution": "Some of these results are doubtful; see the notes after them.", "structure": {"cell": {"a": 2.951, "c": 14.959}, "sites": [["Ti", "1a", 0, 0, 0], ["Ti", "2g", 0, 0, 0.1966], ["Ti", "2g", 0, 0, 0.3927], ["Cr", "1d", 0.5, 0.5, 0.5], ["Fe", "2h", 0.5, 0.5, 0.0977], ["Fe", "2h", 0.5, 0.5, 0.2933]], "relaxed_in": "r²SCAN", "starting_structure": "a calculated one from the Alexandria database"}, "values": {"magnetic_order": "ferromagnetic", "kind_of_order_is_decided_in_this_method": false, "net_moment_μB_per_formula_unit": 1.45, "magnetisation_T": 0.13, "site_moments_μB": {"Ti2": -0.06, "Ti3": -0.27, "Cr": 1.9, "Fe2": 0.17}, "spin_polarisation_at_fermi_level_percent": -52, "list_of_orders": [{"order": "parallel spins", "energy_meV_per_magnetic_atom": 0}, {"order": "spins opposed in none of the Cr–Cr pairs at 2.95 Å and all at 14.94 Å", "energy_meV_per_magnetic_atom": 0.1}, {"order": "spins opposed in 1/4 of the Cr–Cr pairs at 2.95 Å and none at 14.94 Å", "energy_meV_per_magnetic_atom": 30}, {"order": "spins opposed in half of the Cr–Cr pairs at 2.95 Å and none at 14.94 Å", "energy_meV_per_magnetic_atom": 106}, {"order": "spins opposed in all of the Cr–Cr pairs at 2.95 Å and all at 14.94 Å", "energy_meV_per_magnetic_atom": 140}]}, "ground_state": {"method": "r²SCAN", "program": "dft", "energy_above_hull_meV_per_atom": 27}, "notes_on_the_results": {"notes": ["By their coarse meshes of k-points, the list's energies can be several meV off.", "The polarisation is averaged over about 0.1 eV, and is negative since it favours the minority spin.", "The magnetic order is undecided, since the lowest states are too close to rank with confidence. One of them has opposed spins and no net moment, and the values are for another. The opposed moments on Ti are too small to count in the order's name, and over 0.5 μB they would make it ferrimagnetic.", "This is the lowest state found from 20 collinear starts. The list's distances and energies, per Cr, are from rougher runs with fewer k-points, on the structure relaxed from parallel spins. With the full k-points, and relaxed only where that promised a gain, the best other state lies 0.7 meV per Cr higher. The list leaves out further states, from +140 up."]}}